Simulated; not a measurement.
{"formula": "Tl3Sr2PaS6", "space_group": "C2/m", "property": "Bader charges", "method": {"name": "r²SCAN+rVV10, with Bader's analysis of the density", "program": "our DFT code", "known_error": "In our tests on over 100 crystals, our DFT code's and VASP's mean charges of an element differed by 0.01 e in the median, and by about 0.3 e at most, in perchlorates, where our DFT code's match a calculation with all the electrons."}, "notes": ["A Bader charge is not an oxidation state: in a salt it's usually smaller, and in an alloy it also counts how the atoms share the space.", "Our own script averages the atoms' charges, and gives any maximum of the density on a bond between two like atoms of a non-metal or metalloid to those atoms.", "The values leave out spin–orbit coupling.", "The remaining notes are on the crystal's structure and ground state.", "Few compounds of Pa have been made, so a missing competing phase is likelier than usual.", "The gap in r²SCAN+rVV10 is typically 20 to 30% too narrow, by our tests.", "With spin–orbit coupling a gap in r²SCAN+rVV10 is usually too narrow, so it needn't be nearer the real one than the gap without."], "structure": {"cell": {"a": 7.303, "b": 12.575, "c": 7.701, "beta": 107.99}, "sites": [["Tl", "2a", 0, 0, 0], ["Tl", "4g", 0, 0.3307, 0], ["Sr", "4h", 0, 0.1659, 0.5], ["Pa", "2d", 0, 0.5, 0.5], ["S", "4i", 0.2718, 0, 0.7153], ["S", "8j", 0.2182, 0.3504, 0.7048]], "relaxed_in": "r²SCAN+rVV10", "starting_structure": "a calculated one from the Alexandria database"}, "values": {"mean_charges_e": {"Tl": 0.6, "Sr": 1.53, "Pa": 2.33, "S": -1.2}, "mean_basin_volumes_Å3": {"Tl": 31.2, "Sr": 18.9, "Pa": 18.8, "S": 31.0}}, "ground_state": {"method": "r²SCAN+rVV10", "program": "our DFT code", "energy_above_hull_meV_per_atom": 0, "magnetic_order": "none"}, "run_times": {"this_property": ["Our DFT code, r²SCAN+rVV10 single point with Bader charges (12 atoms, 5×5×5 k-mesh): 10 s on 16 vCPUs (AMD EPYC)."]}}